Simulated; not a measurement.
{"formula": "I", "space_group": "Cmce", "property": "the gap and the moments in a hybrid functional", "method": {"name": "a hybrid functional, starting from the crystal as relaxed in r²SCAN+rVV10", "program": "dft", "settings": {"hybrid": "PBE0"}, "run_in": "PBE0", "as_run": ["The DFT code calculated the crystal as relaxed in r²SCAN+rVV10, with no atom moved, in PBE0, which has 25% exact exchange at every range, with the rest of exchange and correlation from PBE."], "in_general": "Bands and any moments are made self-consistent in the hybrid from the ground state's magnetic order, with atoms held and without spin–orbit coupling. The less a crystal screens, the more exact exchange it needs. In our tests against 125 nonmagnetic solids' measured gaps, HSE06 was mostly nearer where PBE0 gave under 5 eV, which averaged 0.5 too wide. PBE0 was nearer above. Beyond 6.5 eV both fell short. The DFT code gives the levels and the moments, and our own scripts find the band edges among them.", "caveats": ["Spin–orbit coupling, which is left out, may narrow this gap. In our tests on 207 iodides, pooled over methods from PBE and r²SCAN to hybrids and G₀W₀, it took 0.2 eV off the gap in the median, and up to 0.5."]}, "notes": ["The DFT code calculated the crystal as relaxed in r²SCAN+rVV10, with no atom moved, in PBE0, which has 25% exact exchange at every range, with the rest of exchange and correlation from PBE."], "values": {"band_gap_by_PBE0_in_eV": 2.3}, "structure": {"cell": {"a": 7.337, "b": 4.545, "c": 9.757}, "sites": [["I", "8f", 0, 0.1622, 0.1207]], "relaxed_in": "r²SCAN+rVV10", "starting_structure": "a measured one from the Crystallography Open Database"}, "notes_on_the_results": {"notes": ["Band gap (PBE0): 2.30 eV, indirect, from the zone-boundary point k = (0.5, 0.5, 0.5) to a point near k = (1, 0.11, 0). The least direct gap is 2.67 eV, at Γ. Spin–orbit coupling, which is left out, may narrow this gap. In our tests on 207 iodides, pooled over methods from PBE and r²SCAN to hybrids and G₀W₀, it took 0.2 eV off the gap in the median, and up to 0.5. r²SCAN+rVV10's own gap is 1.14 eV, from Γ to a point near k = (1, 0.11, 0), and its least direct gap is 1.33 eV. Here k is in the reciprocal axes of the conventional cell."]}, "run_times": {"this_calculation": ["PBE0 single point with band energies (4 atoms, 147 k-points, bands at 8 k-points): 1.8 min on 16 vCPUs (Intel Xeon)."]}}